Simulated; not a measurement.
{"formula": "Ba3ZrTi2O9", "space_group": "P-3m1", "property": "Seebeck coefficient against doping and temperature", "of": {"carriers": "electrons"}, "method": {"name": "Boltzmann equation at a constant relaxation time, on r²SCAN's bands with spin–orbit coupling", "program": "The DFT code and BoltzTraP2 26.3.1", "known_error": "In our only tests with gaps over 1 eV in r²SCAN, on three oxides and TiCoSb, whose gaps reach 2.2 eV, it fell short of all 14 measured coefficients, typically by a third."}, "notes": ["BoltzTraP2 interpolated the bands from 217 k-points that symmetry leaves distinct, and misses further points near the edges by about 2 meV.", "Each mass is that of one parabolic band with as many electrons and the same conductivity or Seebeck coefficient.", "The values without an axis are for grains of all orientations side by side.", "While one sign of carrier conducts, the coefficient depends on how the relaxation time changes with energy, and not on its length. The second set of values has scattering in proportion to the density of states, which in doped crystals missed measurements by more, nearly always falling short, and sometimes had the wrong sign.", "Doping only moves the Fermi level in the static crystal's bands, which is crude at 10²¹ per cm³. Phonon drag and polarons are left out, and whether the crystal can be so doped or so heated isn't calculated.", "The remaining notes are on the crystal's structure and ground state.", "The gap in r²SCAN is typically 20 to 30% too narrow, by our tests."], "caution": "Some of these results are doubtful; see the notes after them.", "values": {"net_doping_per_cm3": [1e+18, 1e+19, 1e+20, 1e+21], "seebeck_coefficient_microvolt_per_K": {"300 K": [-619, -422, -234, -89], "600 K": [-719, -521, -325, -145], "900 K": [-766, -567, -370, -178]}, "seebeck_coefficient_with_scattering_by_density_of_states_microvolt_per_K": {"300 K": [-536, -341, -164, -57], "600 K": [-654, -456, -264, -110], "900 K": [-716, -518, -322, -146]}, "seebeck_coefficient_by_axis_microvolt_per_K": {"a": {"300 K": [-620, -423, -234, -89], "600 K": [-720, -522, -326, -145], "900 K": [-767, -569, -371, -180]}, "c": {"300 K": [-617, -420, -232, -88], "600 K": [-718, -520, -324, -143], "900 K": [-763, -564, -367, -174]}}, "conductivity_over_relaxation_time_1e18_per_ohm_m_s": {"300 K": [0.035, 0.35, 3.5, 33], "600 K": [0.033, 0.33, 3.3, 32], "900 K": [0.031, 0.31, 3.1, 30]}, "conductivity_over_relaxation_time_by_axis_1e18_per_ohm_m_s": {"a": {"300 K": [0.035, 0.35, 3.5, 33], "600 K": [0.034, 0.34, 3.3, 32], "900 K": [0.032, 0.32, 3.2, 30]}, "c": {"300 K": [0.035, 0.35, 3.4, 32], "600 K": [0.033, 0.32, 3.2, 31], "900 K": [0.03, 0.3, 3.0, 29]}}, "fermi_level_above_the_conduction_band_bottom_eV": {"300 K": [-0.11, -0.05, 0.02, 0.13], "600 K": [-0.29, -0.17, -0.05, 0.11], "900 K": [-0.49, -0.31, -0.13, 0.08]}, "conductivity_mass_in_electron_masses": {"300 K": [0.81, 0.81, 0.81, 0.86], "600 K": [0.85, 0.85, 0.85, 0.89], "900 K": [0.9, 0.9, 0.91, 0.94]}, "seebeck_mass_in_electron_masses": {"300 K": [2.6, 2.7, 2.8, 3.1], "600 K": [2.9, 2.9, 2.9, 2.9], "900 K": [2.7, 2.7, 2.7, 2.6]}, "highest_power_factor_over_relaxation_time_1e10_W_per_m_K2_s": {"300 K": 27, "600 K": 66, "900 K": 95}, "doping_at_that_power_factor_per_cm3": {"300 K": 7e+20, "600 K": 9e+20, "900 K": 1e+21}, "seebeck_coefficient_at_that_power_factor_microvolt_per_K": {"300 K": -110, "600 K": -150, "900 K": -178}, "gap_of_these_bands_eV": 2.53}, "structure": {"cell": {"a": 5.742, "c": 7.042}, "sites": [["Ba", "1a", 0, 0, 0], ["Ba", "2d", "1/3", "2/3", 0.3275], ["Zr", "1b", 0, 0, 0.5], ["Ti", "2d", "1/3", "2/3", 0.8375], ["O", "3e", 0.5, 0, 0], ["O", "6i", 0.1719, 0.8281, 0.674]], "relaxed_in": "r²SCAN", "starting_structure": "a calculated one from the Alexandria database"}, "ground_state": {"method": "r²SCAN", "program": "dft", "energy_above_hull_meV_per_atom": 6, "magnetic_order": "none"}, "notes_on_the_results": {"notes": ["The bands have a gap of 2.53 eV, against a gap of 2.55 eV without spin–orbit coupling.", "Within 0.3 eV of their bottom, the conduction bands have minima at Γ (one valley, shared by 2 bands) and at Γ (one valley, 0.04 eV higher).", "The highest power factor is sought among the dopings of 10¹⁷ to 10²¹ per cm³ that give the coefficient the carriers' own sign, and leave the Fermi level within 0.5 eV of the gap. At 900 K it is still rising at one of those limits."]}, "run_times": {"this_property": ["r²SCAN+SOC single point with band energies, 3 runs (15 atoms, 4×4×4 k-mesh): from 12 s (bands at 31 k-points) to 31 s (bands at 186 k-points) on 16 vCPUs (AMD EPYC), summing to 61 s.", "BoltzTraP2, band interpolation and Boltzmann transport (15 atoms, 18 bands, 217 irreducible k-points): 8 s on 4 vCPUs (AMD EPYC).", "BoltzTraP2, band interpolation and search for valleys (15 atoms, 18 bands, 217 irreducible k-points): 4 s on 4 vCPUs (AMD EPYC).", "Together these used 17 vCPU-minutes."]}}